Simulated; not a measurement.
{"formula": "NiTeSe4", "space_group": "C2/m", "property": "electric field gradients and quadrupole couplings", "method": {"name": "r²SCAN+rVV10", "program": "our DFT code", "known_error": "In our tests on 74 crystals, none a known magnet or with a U, 83 quadrupole couplings lay typically 10% from the measured ones, but small ones can be far off, and in four salts with nearly degenerate d orbitals Fe's Mössbauer splittings were mostly 1.6 to 3 times too large."}, "notes": ["The gradients are for atoms at rest. Vzz is the tensor's principal value of largest size. A coupling is the size of eQVzz/h, for the isotope's tabulated quadrupole moment Q (Stone, IAEA, INDC(NDS)-0833, 2021). A site's number counts its element's sites in the structure's order.", "Spin–orbit coupling is left out, which can move the gradients at and beside Te. In our tests it moved some heavy elements' by next to nothing, and Bi's in Bi₂Se₃ by over half.", "The gradient at Ni is less sure than the known error says. In our repeats of gradients over 0.3 × 10²¹ V/m² that passed our other checks, our DFT code's and VASP's sizes differed by over a quarter at 17 of 48 sites of Ni and 12 of 44 of Ir, against 4% of all others.", "The gradients are those of the magnetic state, whose order, uneven filling of the orbitals or slight distortion can give a site a gradient or an asymmetry that the structure's symmetry forbids. Where it makes a site's atoms differ, the largest is given. An NQR line leaves out the hyperfine field of that order, which would split it.", "The remaining notes are on the crystal's structure and ground state.", "Without a U, r²SCAN+rVV10 can turn an insulating sulfide or selenide with moments into a metal, as r²SCAN did GaV₄S₈ in our tests, though most such metals had no gap in HSE06 either."], "caution": "Some of these results are doubtful; see the notes after them.", "structure": {"cell": {"a": 11.458, "b": 3.695, "c": 6.542, "beta": 100.43}, "sites": [["Ni", "2a", 0, 0, 0], ["Te", "2d", 0, 0.5, 0.5], ["Se", "4i", 0.1364, 0, 0.3302], ["Se", "4i", 0.3794, 0, 0.0895]], "relaxed_in": "r²SCAN+rVV10", "starting_structure": "a calculated one from the Open Quantum Materials Database"}, "values": {"sites": {"Ni": {"Vzz_1e21_V_per_m2": -0.65, "asymmetry": 0.6, "Vzz_axis": "at 84° to its shortest bond (to Se)", "isotope": "61Ni", "quadrupole_coupling_size_MHz": 2.54, "highest_NQR_line_MHz": 1.35}, "Te": {"Vzz_1e21_V_per_m2": 8.75, "asymmetry": 0.14}, "Se1": {"Vzz_1e21_V_per_m2": 12.1, "asymmetry": 0.06}, "Se2": {"Vzz_1e21_V_per_m2": 6.22, "asymmetry": 0.07}}}, "ground_state": {"method": "r²SCAN+rVV10", "program": "our DFT code", "energy_above_hull_meV_per_atom": 109, "magnetic_order": "ferromagnetic", "kind_of_order_is_decided_in_this_method": false}, "notes_on_the_results": {"notes": ["By Löwdin's projections, Ni's d orbitals hold 8.66 electrons, and dxy + dx²−y² − (dxz + dyz)/2 − dz² is −0.05, with z along the axis of Vzz. These counts move charge from anions to cations, so they compare only between sites with like neighbours, and to about 0.03 electron. A positive imbalance makes Vzz more positive, but uneven p orbitals, which aren't counted, often outweigh it.", "At Te, Se1 and Se2, a coarser mesh of k-points may change the gradient by up to a quarter, or by 0.04 × 10²¹ V/m² where it is small.", "The remaining notes are on the crystal's structure and ground state.", "The crystal's relaxation began in space group P-1 with 6 atoms in the primitive cell, and ended within 0.03 Å of the higher symmetry of space group C2/m.", "The magnetic order is undecided, since the lowest states are too close to rank with confidence. DFT often gives a metal weak moments that the real one lacks, so this one's may not be real."]}, "run_times": {"this_property": ["Our DFT code, r²SCAN+rVV10 single point with electric field gradients, 2 runs (6 atoms, spin-polarised): 2.2 min (1,496 k-points) and 4.8 min (3,036 k-points) on 16 vCPUs (AMD EPYC).", "Our DFT code, r²SCAN+rVV10 single point (6 atoms, 702 k-points, spin-polarised): 72 s on 16 vCPUs (AMD EPYC).", "Together these used 2.2 vCPU-hours."]}}